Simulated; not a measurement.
{"formula": "La3Cu2Ag", "space_group": "P-3m1", "property": "plasma frequency and Fermi velocity", "method": {"name": "r²SCAN", "program": "The DFT code and BoltzTraP2 26.3.1", "known_error": "In our tests on 28 metals, its plasma frequencies missed the measured ones by 13% in the median and were mostly too high, most of all in the magnets Fe and FeSn, at 1.7 and 2.6 times the measured."}, "notes": ["BoltzTraP2 interpolated the bands from 1429 irreducible k-points. The sums over the Fermi surface are at 300 K, without spin–orbit coupling. The plasma frequency is Drude's, unscreened. All electrons are taken to have one mean free path λ, which isn't calculated. Correlations that make electrons heavier are left out."], "values": {"plasma_frequency_eV": 4.6, "rms_fermi_velocity_1e5_m_per_s": 5.5, "resistivity_times_mean_free_path_1e-16_ohm_m2": 13.3, "lowest_plasma_frequency_eV": 4.36, "highest_plasma_frequency_eV": 4.72, "resistivity_times_mean_free_path_along_best_axis_1e-16_ohm_m2": 12.5, "resistivity_times_mean_free_path_along_worst_axis_1e-16_ohm_m2": 15.0}, "structure": {"cell": {"a": 5.246, "c": 12.838}, "sites": [["La", "2c", 0, 0, 0.2401], ["La", "2d", "1/3", "2/3", 0.0717], ["La", "2d", "1/3", "2/3", 0.5827], ["Cu", "1a", 0, 0, 0], ["Cu", "1b", 0, 0, 0.5], ["Cu", "2d", "1/3", "2/3", 0.8288], ["Ag", "2d", "1/3", "2/3", 0.3273]], "relaxed_in": "r²SCAN", "starting_structure": "a calculated one from the Alexandria database"}, "ground_state": {"method": "r²SCAN", "program": "dft", "energy_above_hull_meV_per_atom": 48, "magnetic_order": "none"}, "notes_on_the_results": {"notes": ["The plasma frequency is 4.72 eV in the ab plane and 4.36 along c, with a root mean square of 4.60. On their own k-mesh, these sums have 0.68 states per eV and atom at the Fermi level.", "The resistivity times λ is 12.5 × 10⁻¹⁶ Ω m² in the ab plane and 15.0 along c, with a harmonic mean of 13.3."]}, "run_times": {"this_property": ["r²SCAN single point with band energies (12 atoms, 144 k-points, bands at 31 k-points): 35 s on 4 vCPUs (Intel Xeon).", "r²SCAN single point with band energies, 9 runs (12 atoms, 144 k-points): from 14 s (bands at 202 k-points) to 92 s (bands at 715 k-points) on 16 vCPUs, summing to 7.0 min.", "BoltzTraP2, band interpolation and Boltzmann transport, 5 runs (12 atoms): from 4 s (12 bands, 91 irreducible k-points) to 14 s (12 bands, 1,429 irreducible k-points) on 4 vCPUs (AMD EPYC), summing to 33 s.", "Together these used 1.9 vCPU-hours."]}}